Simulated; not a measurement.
{"formula": "K3SbBr6", "space_group": "P2_1/c", "property": "spin–orbit splittings at the band edges", "method": {"name": "r²SCAN with spin–orbit coupling", "program": "dft", "known_error": "In our tests on 11 semiconductors with no atom heavier than tellurium, r²SCAN's split-off energies were typically 5% under the measured ones (in Carrier and Wei, arXiv:cond-mat/0403409), while its gaps are usually too narrow, and its spin splittings have had only one test against measurement (Sakano et al., arXiv:1205.3005)."}, "notes": ["The bands, and so the gap, were made self-consistent with spin–orbit coupling, with no atom moved.", "The crystal has an inversion, which with time reversal keeps every level twofold, so no band's spins are split.", "Coordinates of k are in the reciprocal axes of the conventional cell.", "The remaining notes are on the crystal's structure and ground state.", "The gap of a halide in r²SCAN+rVV10 is typically 25 to 35% too narrow, by our tests.", "With spin–orbit coupling a gap in r²SCAN+rVV10 is usually too narrow, so it needn't be nearer the real one than the gap without."], "values": {"r²SCAN_gap_without_the_coupling_eV": 3.33, "r²SCAN_gap_with_the_coupling_eV": 3.12, "valence_top_at": "zone-boundary point k = (0, 0.5, 0.5)", "conduction_bottom_at": "zone-boundary point k = (0.5, 0, 0)", "valence_spin_splitting_meV": 0, "valence_spin_splitting_coefficient_α_eV_Å": 0, "conduction_spin_splitting_meV": 0, "conduction_spin_splitting_coefficient_α_eV_Å": 0}, "structure": {"cell": {"a": 7.504, "b": 8.365, "c": 13.139, "beta": 122.99}, "sites": [["K", "2a", 0, 0, 0], ["K", "4e", 0.206, 0.0974, 0.7473], ["Sb", "2d", 0.5, 0, 0.5], ["Br", "4e", 0.1317, 0.1685, 0.4406], ["Br", "4e", 0.2734, 0.7092, 0.4272], ["Br", "4e", 0.4081, 0.0532, 0.2652]], "relaxed_in": "r²SCAN+rVV10", "starting_structure": "a calculated one from the Open Quantum Materials Database"}, "ground_state": {"method": "r²SCAN+rVV10", "program": "dft", "energy_above_hull_meV_per_atom": 13, "magnetic_order": "none"}, "notes_on_the_results": {"notes": ["Without the coupling, neither edge is a threefold level that lies clear of the other bands, so no split-off energy is given."]}, "run_times": {"this_property": ["r²SCAN single point (20 atoms, 18 k-points): 14 s on 4 vCPUs (Intel Xeon).", "r²SCAN single point (20 atoms, 60 k-points): 25 s on 16 vCPUs (Intel Xeon).", "r²SCAN single point with band energies, 2 runs (20 atoms, 18 k-points): 8 s (bands at 46 k-points) and 19 s (bands at 21 k-points) on 16 vCPUs.", "r²SCAN+SOC single point with band energies (20 atoms, 18 k-points, with a search for the band edges over many further k-points): 55 s on 16 vCPUs (Intel Xeon).", "Together these used 29 vCPU-minutes."]}}